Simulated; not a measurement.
{"material": "amorphous SiO₂/largely crystalline HfO₂ with an oxide layer of 50% Al and 50% Lu", "family": "dipole layers between amorphous silica and largely crystalline hafnia", "design": {"dopant": "Al", "codopant": "Lu", "share": 50}, "added_cations_1e14_per_cm2": {"Al": 3.63, "Lu": 3.63}, "method": "Learned potentials made this structure. NEP89 quenched the two films, and PET-MAD relaxed them, and then, with every mass set to 25 u, melted the middle of the stack at 5000 K, held it at 3200 K for 4.5 ps, cooled it to 1400 K in 9 ps and then to 100 K, and relaxed it. r²SCAN at 500 eV (PAW, Γ point, dipole correction) then relaxed it for up to 12 steps, towards 0.12 eV/Å. Atoms tagged 0 stayed where the potentials put them, and those tagged 2 moved as one body. The undoped stacks' and crystalline oxides' values were calculated beforehand in the DFT code, with the same PAW files. A threshold shift is the vacuum step of a blank, which is the same stack with a layer of HfO₂, less this stack's.", "check_against_measurements": "This method missed its check: for six elements, differences between mean shifts were 0.32 V off, where 0.25 was allowed and predicting no change gives 0.44. That supports a large change's direction, and not its size. The other quantities are unchecked. Measured with Al alone, in other stacks: +40 mV for each 10¹⁴/cm² (Suarez-Segovia et al., IEEE Electron Device Letters), and +0.12 V for 0.56 nm of its oxide (Zheng et al., IEEE Transactions on Electron Devices, 2022). No measured shift was compared for Lu.", "limits": "There is no silicon channel, gate metal or fixed charge, and the layer was put at the interface by hand. The potentials have no explicit long-range electrostatics. PET-MAD's energies favour large dipoles more than r²SCAN's do, so it probably exaggerates differences between layers. The slab's free faces can set its gap. The melt's height is fixed by an assumed volume for each oxide, which the added thickness mostly repeats.", "note": "This is one small glass. Its step scatters from glass to glass by 0.6 to 1.2 V, depending on the layer, so only the mean of many is a prediction. A state's shares are as the DFT code divides it among the atoms, and another division would give other shares.", "zero_of_the_shifts": "The blank only adds HfO₂ to HfO₂, which should shift nothing, yet its vacuum step lies 0.26 ± 0.05 V from that of the stack with no layer, for an unknown cause. So the zero of these shifts is unsure by about that much, and those from the blank were mostly more negative than the measured ones. This layer's mean shift is negative from the blank and positive from the stack with no layer, so the calculation doesn't show which way it moves a threshold.", "threshold_shift_of_all_cells_V": {"mean": -0.135, "standard_error": 0.084, "cells": 128, "mean_from_the_stack_with_no_layer": 0.13}, "r2SCAN": {"vacuum_step_hafnia_less_silica_eV": -1.246, "slab_gap_eV": 4.348, "highest_filled_state_shares": {"O": 0.94, "Si": 0.02, "Hf": 0.0, "Al": 0.01, "Lu": 0.03}, "lowest_empty_state_shares": {"O": 0.45, "Si": 0.0, "Hf": 0.54, "Al": 0.0, "Lu": 0.0}, "threshold_shift_V": 0.699, "largest_force_left_eV_per_angstrom": 0.085, "dopants": {"Al": {"effective_coordination_number": 4.17, "oxygen_bond_angstrom": 1.791, "share_of_its_oxygens_on_Si": 0.27, "share_of_its_oxygens_on_Hf": 0.73}, "Lu": {"effective_coordination_number": 4.81, "oxygen_bond_angstrom": 2.171, "share_of_its_oxygens_on_Si": 0.61, "share_of_its_oxygens_on_Hf": 0.44}}, "Si_O_Si_bridges": 41, "oxygens_on_one_Si": 14, "O_O_bonds": 0}, "structure_from_the_learned_potentials": {"cell_angstrom": [10.5, 10.5, 29.0], "elements": "O O Si Si O O O O O Si O O O Si Si Si O O Si O Si O O Si O Si O Si O O O O O O O Si Si O Si O Si Si Si O O O Si Si O Si O O O O Si O O Si O O O O O O Si O O O O O Si O Hf O O O O Hf Hf Hf O O O O O Hf O Hf O Hf O O O O Hf Hf O O Hf O O O Hf Hf Hf O O O O Hf O O Hf O O Hf Hf O O O O O O O O Hf O Hf O O O O Hf O O O Hf Hf O Hf O O Hf O O Al Al O O O Lu O O Al Lu O O O O O O Al Lu Lu", "tags": "01011100010100111110101100111011011000000010000101000001101110110101001122121222111121212111222212121112122211222112112212211112111212212221121211111111111111111111", "positions_angstrom": [[4.548, 9.423, 6.425], [9.886, 3.448, 9.48], [1.286, 8.733, 9.034], [0.678, 2.556, 9.9], [3.003, 1.144, 13.245], [3.769, 0.073, 10.43], [8.358, 1.677, 8.595], [8.595, 7.397, 7.888], [8.01, 4.345, 7.7], [4.856, 6.257, 10.387], [7.079, 8.586, 5.935], [0.576, 1.528, 11.142], [4.397, 6.359, 8.812], [4.321, 5.8, 7.315], [3.647, 7.266, 14.898], [1.718, 0.576, 14.138], [8.586, 8.246, 10.447], [7.642, 3.436, 11.26], [10.292, 5.592, 12.945], [0.946, 1.65, 8.577], [9.286, 7.212, 9.366], [2.76, 8.645, 8.346], [5.967, 1.372, 9.835], [3.695, 2.52, 12.774], [8.089, 6.135, 5.709], [7.242, 4.876, 6.356], [7.719, 5.588, 14.539], [4.279, 1.46, 9.88], [2.252, 6.872, 15.676], [6.336, 0.711, 5.453], [1.046, 10.112, 13.002], [3.624, 5.42, 11.06], [6.229, 2.314, 7.492], [2.676, 3.758, 12.806], [7.418, 1.857, 14.074], [0.662, 1.818, 6.966], [0.393, 9.435, 6.359], [3.767, 2.085, 8.427], [6.037, 2.273, 5.895], [2.039, 2.406, 6.39], [8.977, 3.139, 8.164], [6.831, 1.205, 8.493], [0.384, 10.457, 11.559], [0.237, 0.528, 6.06], [6.647, 10.227, 7.872], [4.456, 2.57, 5.754], [3.451, 2.866, 7.009], [8.137, 9.122, 11.809], [1.895, 8.942, 5.917], [2.291, 4.65, 11.487], [9.952, 2.892, 6.881], [6.951, 3.549, 5.383], [3.434, 4.455, 7.292], [9.718, 8.455, 5.766], [8.378, 7.651, 6.301], [4.316, 2.445, 11.233], [1.823, 3.637, 10.295], [3.227, 8.516, 6.772], [6.707, 10.0, 11.824], [8.166, 8.26, 13.148], [9.276, 10.311, 11.72], [3.613, 6.975, 6.445], [5.078, 2.58, 13.613], [4.893, 7.727, 10.95], [6.135, 9.835, 6.374], [8.788, 5.742, 9.832], [0.512, 7.299, 9.21], [10.211, 6.83, 13.993], [0.296, 9.447, 7.972], [5.799, 5.492, 6.749], [7.857, 5.023, 10.974], [1.12, 9.506, 10.454], [1.554, 0.186, 22.087], [5.389, 8.94, 21.608], [9.477, 7.286, 19.594], [0.186, 0.19, 23.56], [1.503, 7.196, 19.962], [9.391, 1.935, 23.187], [1.554, 7.186, 22.086], [9.391, 8.934, 23.19], [4.472, 5.875, 14.649], [8.825, 5.393, 12.267], [4.188, 9.984, 18.345], [3.978, 4.82, 18.069], [5.434, 7.189, 23.566], [0.145, 5.573, 19.504], [8.246, 0.185, 23.616], [5.425, 5.508, 19.356], [2.666, 1.936, 21.804], [2.723, 7.222, 17.785], [0.659, 1.22, 17.385], [0.638, 1.682, 14.584], [0.187, 7.188, 23.561], [8.246, 3.686, 23.614], [4.138, 8.934, 23.191], [6.803, 7.186, 22.092], [6.883, 7.696, 15.487], [0.139, 5.442, 21.603], [2.74, 0.444, 17.356], [7.914, 1.936, 21.804], [1.743, 8.939, 17.909], [9.251, 9.392, 18.328], [7.916, 0.353, 18.492], [1.554, 3.686, 22.086], [5.379, 8.926, 19.493], [8.245, 7.185, 23.617], [5.434, 0.188, 23.565], [7.915, 5.437, 21.803], [6.638, 3.888, 19.546], [5.822, 1.802, 15.496], [7.917, 8.935, 21.804], [5.435, 3.688, 23.566], [4.138, 5.435, 23.192], [9.016, 5.085, 18.432], [1.05, 3.8, 19.936], [4.139, 1.934, 23.193], [8.192, 7.299, 18.063], [6.656, 7.208, 19.912], [0.14, 8.94, 21.604], [5.388, 5.44, 21.609], [4.19, 7.263, 19.188], [0.186, 3.687, 23.559], [2.994, 3.687, 23.614], [6.598, 5.945, 17.685], [9.224, 7.037, 16.376], [0.633, 1.951, 19.322], [9.022, 2.033, 18.933], [6.803, 0.185, 22.093], [6.665, 3.776, 16.103], [7.048, 1.566, 17.225], [6.706, 0.01, 19.968], [2.994, 0.185, 23.615], [6.133, 5.748, 15.688], [0.139, 1.941, 21.602], [2.667, 8.936, 21.8], [1.181, 0.146, 19.974], [9.39, 5.436, 23.188], [6.802, 3.686, 22.092], [5.388, 1.941, 21.608], [7.844, 3.519, 17.896], [10.459, 4.365, 14.013], [2.993, 7.186, 23.614], [0.373, 8.846, 19.45], [2.666, 5.436, 21.802], [1.048, 5.616, 11.914], [3.119, 3.388, 17.436], [8.489, 7.273, 14.582], [2.355, 10.418, 15.471], [1.658, 3.732, 16.462], [5.609, 10.384, 15.442], [0.466, 5.644, 15.82], [4.383, 7.812, 16.367], [4.02, 2.094, 16.516], [5.834, 8.886, 16.218], [4.568, 9.333, 12.019], [3.768, 8.318, 13.731], [6.712, 8.959, 17.817], [6.326, 5.578, 10.712], [9.403, 3.327, 16.338], [1.17, 5.971, 17.837], [2.601, 2.128, 18.61], [0.464, 2.464, 16.123], [8.488, 3.616, 14.433], [6.672, 1.802, 12.08]]}, "structure_after_r2SCAN": {"cell_angstrom": [10.5, 10.5, 29.0], "elements": "O O Si Si O O O O O Si O O O Si Si Si O O Si O Si O O Si O Si O Si O O O O O O O Si Si O Si O Si Si Si O O O Si Si O Si O O O O Si O O Si O O O O O O Si O O O O O Si O Hf O O O O Hf Hf Hf O O O O O Hf O Hf O Hf O O O O Hf Hf O O Hf O O O Hf Hf Hf O O O O Hf O O Hf O O Hf Hf O O O O O O O O Hf O Hf O O O O Hf O O O Hf Hf O Hf O O Hf O O Al Al O O O Lu O O Al Lu O O O O O O Al Lu Lu", "tags": "01011100010100111110101100111011011000000010000101000001101110110101001122121222111121212111222212121112122211222112112212211112111212212221121211111111111111111111", "positions_angstrom": [[4.548, 9.423, 6.425], [9.904, 3.468, 9.463], [1.286, 8.733, 9.034], [0.737, 2.629, 9.857], [3.11, 1.251, 13.088], [3.757, 0.143, 10.385], [8.358, 1.677, 8.595], [8.595, 7.397, 7.888], [8.01, 4.345, 7.7], [4.922, 6.327, 10.357], [7.079, 8.586, 5.935], [0.724, 1.631, 11.125], [4.397, 6.359, 8.812], [4.321, 5.8, 7.315], [3.767, 7.499, 14.732], [1.828, 0.739, 14.006], [8.637, 8.343, 10.365], [7.712, 3.51, 11.181], [10.404, 5.759, 12.798], [0.946, 1.65, 8.577], [9.316, 7.26, 9.336], [2.76, 8.645, 8.346], [5.97, 1.405, 9.823], [3.75, 2.659, 12.662], [8.089, 6.135, 5.709], [7.242, 4.876, 6.356], [7.864, 5.863, 14.423], [4.29, 1.517, 9.854], [2.385, 7.141, 15.505], [6.336, 0.711, 5.453], [1.1, 10.225, 12.956], [3.704, 5.519, 11.068], [6.229, 2.314, 7.492], [2.69, 3.858, 12.709], [7.535, 2.089, 13.946], [0.662, 1.818, 6.966], [0.393, 9.435, 6.359], [3.767, 2.085, 8.427], [6.037, 2.273, 5.895], [2.039, 2.406, 6.39], [8.977, 3.139, 8.164], [6.831, 1.205, 8.493], [0.474, 10.559, 11.5], [0.237, 0.528, 6.06], [6.647, 10.227, 7.872], [4.456, 2.57, 5.754], [3.451, 2.866, 7.009], [8.231, 9.283, 11.675], [1.895, 8.942, 5.917], [2.344, 4.75, 11.381], [9.952, 2.892, 6.881], [6.951, 3.549, 5.383], [3.434, 4.455, 7.292], [9.718, 8.455, 5.766], [8.378, 7.651, 6.301], [4.331, 2.574, 11.119], [1.876, 3.746, 10.177], [3.227, 8.516, 6.772], [6.808, 10.145, 11.693], [8.287, 8.463, 13.02], [9.358, 10.47, 11.574], [3.613, 6.975, 6.445], [5.154, 2.771, 13.46], [5.017, 7.815, 10.859], [6.135, 9.835, 6.374], [8.836, 5.795, 9.8], [0.512, 7.299, 9.21], [10.331, 7.043, 13.775], [0.296, 9.447, 7.972], [5.799, 5.492, 6.749], [7.908, 5.092, 10.921], [1.163, 9.538, 10.433], [1.802, 0.573, 21.813], [5.637, 9.327, 21.334], [9.691, 7.642, 19.345], [0.434, 0.576, 23.286], [1.723, 7.559, 19.689], [9.639, 2.322, 22.914], [1.801, 7.573, 21.812], [9.639, 9.321, 22.916], [4.598, 6.128, 14.439], [8.909, 5.418, 12.212], [4.385, 10.342, 18.134], [4.149, 5.196, 17.8], [5.682, 7.576, 23.292], [0.316, 5.92, 19.256], [8.494, 0.572, 23.342], [5.628, 5.87, 19.114], [2.914, 2.323, 21.53], [2.911, 7.512, 17.613], [0.816, 1.56, 17.17], [0.791, 1.904, 14.391], [0.434, 7.576, 23.287], [8.494, 4.073, 23.34], [4.386, 9.321, 22.917], [7.05, 7.573, 21.818], [7.016, 7.977, 15.292], [0.386, 5.828, 21.329], [2.891, 0.768, 17.182], [8.162, 2.323, 21.53], [1.956, 9.257, 17.68], [9.452, 9.723, 18.06], [8.14, 0.702, 18.222], [1.801, 4.073, 21.813], [5.599, 9.298, 19.24], [8.493, 7.572, 23.343], [5.682, 0.575, 23.291], [8.163, 5.824, 21.529], [6.843, 4.255, 19.338], [5.941, 2.082, 15.343], [8.164, 9.322, 21.53], [5.682, 4.075, 23.292], [4.386, 5.822, 22.918], [9.216, 5.396, 18.182], [1.265, 4.175, 19.683], [4.387, 2.322, 22.919], [8.37, 7.672, 17.851], [6.894, 7.573, 19.65], [0.387, 9.327, 21.33], [5.636, 5.828, 21.335], [4.417, 7.62, 18.978], [0.434, 4.074, 23.285], [3.241, 4.074, 23.34], [6.798, 6.264, 17.472], [9.397, 7.375, 16.169], [0.815, 2.33, 19.085], [9.194, 2.379, 18.704], [7.051, 0.572, 21.819], [6.769, 4.072, 15.908], [7.194, 1.883, 17.008], [6.956, 0.369, 19.707], [3.242, 0.572, 23.341], [6.247, 6.046, 15.512], [0.386, 2.328, 21.328], [2.915, 9.323, 21.526], [1.409, 0.517, 19.691], [9.638, 5.823, 22.915], [7.05, 4.073, 21.818], [5.635, 2.328, 21.334], [8.015, 3.85, 17.657], [10.625, 4.573, 13.891], [3.241, 7.572, 23.34], [0.582, 9.213, 19.177], [2.914, 5.823, 21.528], [1.117, 5.758, 11.731], [3.269, 3.739, 17.196], [8.637, 7.525, 14.443], [2.5, 10.645, 15.343], [1.788, 4.043, 16.243], [5.705, 10.665, 15.222], [0.602, 5.93, 15.643], [4.551, 8.055, 16.17], [4.137, 2.419, 16.293], [5.972, 9.178, 15.997], [4.682, 9.457, 11.891], [3.83, 8.56, 13.579], [6.892, 9.299, 17.562], [6.378, 5.635, 10.692], [9.525, 3.595, 16.113], [1.354, 6.272, 17.622], [2.772, 2.498, 18.388], [0.606, 2.772, 15.875], [8.59, 3.883, 14.19], [6.732, 1.91, 12.009]]}, "run_times": ["melt and quench of 2 cells with the learned potential PET-MAD, 64 runs (164 atoms): 1,995 to 9,779 s each on 4 vCPUs (AMD EPYC, Intel Xeon).", "r²SCAN relaxation, 128 runs (164 atoms): 112 to 1,323 s each on 16 vCPUs (AMD EPYC, Intel Xeon).", "HSE06 single point, 4 runs (164 atoms): 465 to 847 s each on 16 vCPUs (AMD EPYC, Intel Xeon)."]}